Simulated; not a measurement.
{"formula": "Ca3Cu2V3O12", "space_group": "I4_1/acd", "property": "orbital make-up of the electronic states", "method": {"name": "r²SCAN+U (U = 3 eV on Cu and 1 eV on V), with Löwdin's projections of the states", "program": "our DFT code", "known_error": "In our tests on eleven compounds of Cr to Ni, VASP's U, which acts on other orbitals than our DFT code's, gave the d states 1 to 9 points more of the valence edge, in one made the lowest empty state another band's, and moved the d states' centre up by up to 0.4 eV and the anion's p down by up to 0.6 in the five where those were compared, while another choice of orbitals often changes a share by 10 to 60% of itself."}, "notes": ["Our DFT code projects the states on free atoms' orbitals, made orthogonal by Löwdin's method, and our own script averages over energy, so counts and shares are approximate.", "A shell's centre is the mean energy of the middle 80% of its filled states, over all its element's atoms, and its marks are the means around their 10% and 90% points. Its count includes its share of the bonds, so a formally empty shell has one too.", "What a shell has below the lowest energy that is counted, as in the 2s bands of N, O and F, is left out, so its count can be short.", "Energies are from the Fermi level, and states are counted down to −12 eV. A shell may have gaps between its marks, so its centre is a mean and needn't be a level. Weight in a distant band can pull a mark far out, and the centre too.", "The U lowers the filled states of the shell that it acts on and raises the empty ones, so these figures depend on its size.", "Densities of states are of both spins, and are converged to about 5%, except beside narrow peaks and in dips. Those at the Fermi level are averaged over about 0.1 eV, so beside a steep edge they take in its tail.", "The rest of the states lies in shells that aren't named, such as most elements' outer s, or in no orbital, as between the atoms. Most metals' empty p shells aren't projected on, so their neighbours' counts and shares take in part of that weight.", "The empty d shell of Ca is projected on for the shares, and not for the counts.", "The d shell of Ca is wide enough to take in part of the neighbours' states, so its weight at the Fermi level can be too high.", "The remaining notes are on the crystal's structure and ground state.", "r²SCAN+U can choose the wrong magnetic order, or give one to a crystal that really has none.", "With a U, an order of the d orbitals can distort a crystal far more than it really does."], "caution": "The crystal's structure or ground state is in some doubt; see the notes after the results.", "structure": {"origin_choice": 2, "cell": {"a": 12.34, "c": 12.602}, "sites": [["Ca", "8b", 0, 0.25, 0.125], ["Ca", "16e", 0.1249, 0, 0.25], ["Cu", "16c", 0, 0, 0], ["V", "8a", 0, 0.25, 0.375], ["V", "16e", 0.3746, 0, 0.25], ["O", "32g", 0.0374, 0.059, 0.6621], ["O", "32g", 0.051, 0.1535, 0.9611], ["O", "32g", 0.1579, 0.0367, 0.4432]], "relaxed_in": "r²SCAN+U (U = 3 eV on Cu and 1 eV on V)", "starting_structure": "a calculated one from the Materials Project"}, "values": {"filled_shells": {"Cu 3d": {"electrons_per_atom": 9.4, "centre_eV": -3.2, "lower_mark_eV": -5.6, "upper_mark_eV": -1.4}, "V 3d": {"electrons_per_atom": 2.9, "centre_eV": -5.29, "lower_mark_eV": -6.3, "upper_mark_eV": -3.0}, "O 2p": {"electrons_per_atom": 5.0, "centre_eV": -4.46, "lower_mark_eV": -6.1, "upper_mark_eV": -2.6}}, "states_at_the_fermi_level_per_eV_per_atom": 0.23, "mean_states_per_eV_per_atom_in_ranges_from_the_fermi_level": {"−1.5 to 0 eV": 0.13, "−0.3 to 0 eV": 0.17, "0 to 0.3 eV": 0.17, "0 to 1.5 eV": 0.066}, "shares_at_the_fermi_level_percent": {"Cu 3d": 67, "O 2p": 15, "V 3d": 13, "the rest": 4}, "states_at_the_fermi_level_per_eV_per_atom_of_its_element": {"Ca 3d": 0.007, "Cu 3d": 1.53, "V 3d": 0.19, "O 2p": 0.058}}, "ground_state": {"method": "r²SCAN+U", "program": "our DFT code", "energy_above_hull_meV_per_atom": 16, "magnetic_order": "ferromagnetic", "kind_of_order_is_decided_in_this_method": false}, "notes_on_the_results": {"notes": ["Within 1.5 eV of the Fermi level the density of states, per eV and atom and averaged over about 0.1 eV, is highest (0.40) at −1.40 eV. It stays above half of that from −2.08 to −1.12 eV, which reaches beyond those 1.5 eV. Unaveraged, it is under 0.002, as in a gap or a very light band, from about +0.34 to +1.24 eV.", "The remaining notes are on the crystal's structure and ground state.", "The crystal's relaxation began in space group Ia-3d with 80 atoms in the primitive cell, and didn't keep that symmetry.", "The magnetic order is undecided, since the lowest states are too close to rank with confidence.", "The electrons with a U may settle in several states, and this is the lowest that a search found in this cell.", "The ground state's Fermi level lies about 0.2 eV above a gap of about 0.8 eV, with 4 electrons between them for every 80 atoms, and about 0.3 eV below a gap of about 1.0 eV, with 4 holes between them for every 80 atoms.", "The crystal comes out as a metal with its U, which suits insulators: a U favours moments, and an order of charges or orbitals that would open a gap can be missed."]}, "run_times": {"this_property": ["Our DFT code, r²SCAN+U single point with density of states, 2 runs (80 atoms, 4×4×4 k-mesh, 8×8×8 k-mesh for the density of states, spin-polarised): 22 to 23 min each on 16 vCPUs (Intel Xeon).", "Of these, the runs added for the analysis of the shells (methods run: r²SCAN+U) used 6.0 vCPU-hours.", "Of these, the runs added for the analysis of the Fermi level (methods run: r²SCAN+U) used 5.8 vCPU-hours.", "A calculation may also rest on runs that weren't added for it."]}}